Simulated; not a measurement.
{"formula": "RbBeP", "space_group": "Pnma", "property": "relaxed structure and formation energy", "method": {"name": "r²SCAN+rVV10", "program": "dft"}, "notes": ["A learned potential took the relaxation's first steps, and DFT finished it. No distortion of lower symmetry was looked for, except any that an order of spins or orbitals brings, so the crystal may be unstable against one.", "The hull is built from a list of measured and predicted phases of these elements, in the same method. Most of those were relaxed by a learned potential and then loosely by DFT, which in a few left the potential's cell as it was.", "The formation energy is relative to bcc Rb, hcp Be and black P (measured enthalpies usually start from red P or else from white P, which lies higher).", "The gap in r²SCAN+rVV10 is typically 20 to 30% too narrow, by our tests."], "structure": {"cell": {"a": 6.196, "b": 3.727, "c": 12.577}, "sites": [["Rb", "4c", 0.0936, 0.25, 0.1611], ["Be", "4c", 0.0626, 0.25, 0.4654], ["P", "4c", 0.3655, 0.25, 0.8939]], "relaxed_in": "r²SCAN+rVV10", "before_relaxation": {"source": "a calculated one from the Open Quantum Materials Database", "space_group": "Pnma", "cell": {"a": 6.365, "b": 3.744, "c": 12.597}, "sites": [["Rb", "4c", 0.0885, 0.25, 0.1595], ["Be", "4c", 0.0588, 0.25, 0.4649], ["P", "4c", 0.3642, 0.25, 0.8951]]}}, "values": {"formation_energy_eV_per_atom": -0.591, "energy_above_hull_meV_per_atom": 0, "cohesive_energy_eV_per_atom": 3.35, "band_gap_eV": 2.32, "gap_is_direct": false, "least_direct_gap_eV": 2.47, "density_g_per_cm3": 2.87, "volume_Å3_per_atom": 24.2, "magnetic_order": "none", "dimensions_of_bonding": 3, "is_polar": false, "nearest_neighbours_Å": {"Be–P": 2.12, "Rb–Be": 3.31}, "neighbours": {"Rb": "5 Be at 3.31 to 3.83 Å, 7 P at 3.47 to 3.90 Å and 4 Rb (2 at 3.73 and 2 at 3.82 Å)", "Be": "3 P (2 at 2.12 and 1 at 2.15 Å), 4 Be (2 at 2.20 and 2 at 3.73 Å) and 5 Rb at 3.31 to 3.83 Å", "P": "3 Be (2 at 2.12 and 1 at 2.15 Å) and 7 Rb at 3.47 to 3.90 Å"}, "lowest_mixture_of_other_formulas": [{"formula": "RbBe4P3", "space_group": "P4/mmm", "share_of_atoms": 0.533, "formation_energy_eV_per_atom": -0.474, "structure_is_by_analogy": true}, {"formula": "Rb4BeP2", "space_group": "R-3m", "share_of_atoms": 0.467, "formation_energy_eV_per_atom": -0.488, "structure_is_by_analogy": true}], "energy_above_that_mixture_meV_per_atom": -110}, "notes_on_the_results": {"notes": ["Through its 3 P, Be shares edges with 2 Be, and corners with 2 Be (Be–P–Be 123°). That count leaves out Rb.", "An estimate puts this formula's other structure higher. It rests on a stored DFT result in the DFT code's r²SCAN, shifted by a fit to the scale of the DFT code's r²SCAN+rVV10. Only the shift depends on a structure that a learned potential relaxed. The nearest is in space group P4/nmm, and is estimated to lie about 145 meV per atom higher.", "The relaxed crystal is itself among the listed phases, one from OQMD.", "No moments survive from a start with parallel spins.", "The band gap is indirect, from Γ to the zone-boundary point k = (0, 0.5, 0.5). The least direct gap lies at Γ. Here k is in the reciprocal axes of the conventional cell."], "on_the_method": {"known_error": "On compounds with a large volume per atom in our tests, it missed measured formation enthalpies by 0.06 eV per atom and volumes by 1.7% on average. Its competing phases and elements may have used any of our builds. Put on one zero, their energies agreed within 0.13 meV per atom in nine of ten, but about one magnetic run in fifty ended in another state."}}, "run_times": {"relaxation_and_ground_state": ["The learned potential PET-MAD, first guess at the structure, which DFT may not use (12 atoms): 13 s on 4 vCPUs (Intel Xeon).", "r²SCAN+rVV10 single point, 2 runs (12 atoms): 12 s (30 k-points, spin-polarised) and 12 s (150 k-points) on 4 vCPUs (AMD EPYC).", "r²SCAN+rVV10 relaxation (12 atoms, 30 k-points, 5 steps): 12 s on 4 vCPUs (AMD EPYC).", "r²SCAN+rVV10 single point with band energies (12 atoms, 30 k-points, bands at 79 k-points): 12 s on 16 vCPUs (AMD EPYC).", "r²SCAN+rVV10 single point with band energies (12 atoms, 30 k-points, bands at 25 k-points): 12 s on 4 vCPUs (Intel Xeon).", "Together these used 7.3 vCPU-minutes."]}}